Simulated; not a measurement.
{"formula": "Mg3In2Sn2", "space_group": "C2/m", "property": "Mössbauer parameters", "of": {"nucleus": "119Sn"}, "method": {"name": "r²SCAN", "program": "dft", "known_error": "In our tests its isomer shifts missed 27 measured ones by 0.12 mm/s on average, and its splittings were typically a quarter off, and too large for tin(II)."}, "notes": ["The parameters are for atoms at rest. Velocities are for the γ ray of 23.87 keV. The splitting has the sign of eQVzz, for the excited level's tabulated quadrupole moment Q of −132 mb (Stone, IAEA, INDC(NDS)-0833, 2021).", "The isomer shift is against CaSnO₃ or SnO₂, from the density at the nucleus by a straight line that is fitted to the measured shifts of 27 sites. How well it ranks similar crystals hasn't been tested.", "Spin–orbit coupling is left out, which can move the gradients at and beside In and Sn. In our tests it moved some heavy elements' by next to nothing, and Bi's in Bi₂Se₃ by over half.", "The remaining notes are on the crystal's structure and ground state.", "r²SCAN puts grey tin, the reference for Sn, about 0.1 eV per atom too far below white tin, the metal (against the real difference in Mehl et al., arXiv:2010.07168). So a metal's formation energy can be about 0.1 eV too high for each Sn atom, as our fit to measured intermetallics also finds, with a wide scatter. That changes its energy above the hull only where elemental Sn is a competing phase."], "structure": {"cell": {"a": 15.374, "b": 4.456, "c": 5.258, "beta": 96.32}, "sites": [["Mg", "2a", 0, 0, 0], ["Mg", "4i", 0.2674, 0, 0.2572], ["In", "4i", 0.0993, 0, 0.5451], ["Sn", "4i", 0.3692, 0, 0.814]], "relaxed_in": "r²SCAN", "starting_structure": "a calculated one from the Alexandria database"}, "values": {"sites": {"Sn": {"isomer_shift_mm_per_s": 2.15, "quadrupole_splitting_mm_per_s": -0.6, "Vzz_1e21_V_per_m2": 7.19, "asymmetry": 0.01, "Vzz_axis": "towards a neighbouring Mg"}}}, "ground_state": {"method": "r²SCAN", "program": "dft", "energy_above_hull_meV_per_atom": 87, "magnetic_order": "none"}, "notes_on_the_results": {"notes": ["By Löwdin's projections, Sn's valence shell holds 1.60 s and 3.46 p electrons, of which the p orbital along the axis of Vzz holds 1.11 electrons, and the two across it 1.17 each on average. These counts move charge from anions to cations, so they compare only between sites with like neighbours, and to about 0.03 electron. In our tests an imbalance of under 0.2 electron followed the gradient poorly. In a few test crystals an s electron was worth about +3.6 mm/s of shift, and a p electron −0.4."]}, "run_times": {"this_property": ["r²SCAN single point with electric field gradients, 2 runs (7 atoms): 14 s (1,152 k-points) and 24 s (2,304 k-points) on 16 vCPUs (AMD EPYC).", "r²SCAN single point (7 atoms, 576 k-points): 11 s on 16 vCPUs (AMD EPYC).", "Together these used 13 vCPU-minutes."]}}